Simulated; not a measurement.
{"formula": "BaMnAl4", "space_group": "Pmma", "property": "Bader charges", "method": {"name": "r²SCAN, with Bader's analysis of the density", "program": "our DFT code", "known_error": "In our tests on over 100 crystals, our DFT code's and VASP's mean charges of an element differed by 0.01 e in the median, and by about 0.3 e at most, in perchlorates, where our DFT code's match a calculation with all the electrons."}, "notes": ["Sites are numbered by element in the order of the structure's list, and are given only where an element's atoms differ by 0.05 e or more.", "A Bader charge is not an oxidation state: in a salt it's usually smaller, and in an alloy it also counts how the atoms share the space.", "Our own script averages the atoms' charges, and gives any maximum of the density on a bond between two like atoms of a non-metal or metalloid to those atoms.", "Electrons between the atoms, as in an electride, count as an atom's unless the density has a maximum there.", "The remaining notes are on the crystal's structure and ground state.", "r²SCAN can give a metal moments that are too large, or that the real one lacks, and can choose the wrong order."], "structure": {"cell": {"a": 8.015, "b": 4.068, "c": 7.995}, "sites": [["Ba", "2e", 0.25, 0, 0.4033], ["Mn", "2e", 0.25, 0, 0.8228], ["Al", "2a", 0, 0, 0], ["Al", "2f", 0.25, 0.5, 0.0507], ["Al", "4j", 0.0605, 0.5, 0.7617]], "relaxed_in": "r²SCAN", "starting_structure": "a calculated one from the Alexandria database"}, "values": {"mean_charges_e": {"Ba": 1.12, "Mn": -2.37, "Al": 0.31}, "charges_of_unlike_sites_e": {"Al1": 0.87, "Al2": 0.12, "Al3": 0.13}, "mean_basin_volumes_Å3": {"Ba": 28.8, "Mn": 27.0, "Al": 18.6}}, "ground_state": {"method": "r²SCAN", "program": "our DFT code", "energy_above_hull_meV_per_atom": 80, "magnetic_order": "antiferromagnetic"}, "run_times": {"this_property": ["Our DFT code, r²SCAN single point with Bader charges (24 atoms, 180 k-points, spin-polarised): 45 s on 16 vCPUs (AMD EPYC)."]}}